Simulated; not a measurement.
{"formula": "Y3AlSe2", "space_group": "Immm", "property": "optical response and colour of a metal", "method": {"name": "r²SCAN+rVV10", "program": "dft", "known_error": "In our tests on 21 metals, its reflectance near 633 nm missed the measured one by 4 percentage points in the median, but by 19 to 28 in copper, TiN and AuAl₂, and in an earlier test by 38 in VN."}, "notes": ["The spectrum is that of independent particles, without local fields or spin–orbit coupling. The free electrons' damping isn't calculated, but taken as 0.1 eV. The transitions between bands are smeared by 0.1 eV, and their lifetimes, which would smooth peaks and dips, are left out.", "A reflectance is a flat surface's at normal incidence, and the colour is that of its mirror reflection in daylight. They and ε are means over polarisations. The film is free-standing and has that mean ε, and the sunlight is AM1.5G. The sphere is far smaller than the wavelength, and a value for a range is a mean over photon energy.", "The lowest plasmon is taken as the first energy at which ε₁ rises through zero with an ε₂ under 2, or under 5 if that zero is sharp. The strongest peak of energy loss can lie far higher. Over 8 eV ε₁ often grazes zero, so the plasmon can be many eV wide, and another zero could have counted. Its energy hasn't been tested against measurement."], "values": {"unscreened_plasma_energy_of_free_electrons_eV": 2.8, "least_unscreened_plasma_energy_over_polarisations_eV": 2.5, "polarisation_of_plasmon_and_onset": "along b", "lowest_plasmon_eV": 14.0, "interband_onset_eV": null, "reflectance_percent": {"450 nm": 37, "550 nm": 41, "633 nm": 43, "650 nm": 44}, "permittivity_at_633_nm": {"ε1": 0.93, "ε2": 11}, "interband_ε2": {"0.5 eV": 16, "0.75 eV": 26, "1 eV": 24, "1.25 eV": 21, "1.5 eV": 14, "2 eV": 11, "3 eV": 8.1, "5 eV": 5.8}, "colour_CIELAB": {"L*": 70, "a*": 1, "b*": 5, "C*": 5}, "sunlight_absorbed_by_an_opaque_piece_percent": 54, "daylight_through_a_10_nm_film_percent": 40, "width_of_hyperbolic_range_eV": 0.0, "absorption_of_a_small_sphere_in_water_um2_per_um3": {"400 to 700 nm": 22, "700 to 1350 nm": 7.7}, "mean_interband_ε2_from_800_to_2500_nm": 21}, "structure": {"cell": {"a": 3.971, "b": 5.851, "c": 12.83}, "sites": [["Y", "2a", 0, 0, 0], ["Y", "4i", 0, 0, 0.3301], ["Al", "2d", 0.5, 0, 0.5], ["Se", "4j", 0.5, 0, 0.1673]], "relaxed_in": "r²SCAN+rVV10", "starting_structure": "a calculated one from the Alexandria database"}, "ground_state": {"method": "r²SCAN+rVV10", "program": "dft", "energy_above_hull_meV_per_atom": 45, "magnetic_order": "none"}, "notes_on_the_results": {"notes": ["The free electrons' plasma energy is 2.80 eV (2.9 along a, 3.0 along b and 2.5 along c). The plasmon is given for light polarised along b, where the crystal conducts best. That polarisation's ε₁ first rises through zero at 0.70 eV, but with an ε₂ of 24 that is too damped to count as a plasmon. The lowest zero that is sharp, or has little loss, is the plasmon at 14.00 eV.", "Up to 8 eV, the mean ε₂ of the transitions between bands has local peaks of 26 at 0.8 eV and 6.3 at 7.4 eV. For light polarised along b, the ε₂ of the transitions between bands is already over 1 at 0.3 eV, the lowest energy that is looked at, so no onset is given. A clear window, in which it stays under 1 just above the plasmon, is looked for only where the plasmon lies under 5 eV.", "The absorption of a small sphere of it in water has no strong, clear peak between 0.5 and 5 eV, but rises to 59 μm² per μm³ by 5 eV. The sphere's plasmon needs ε₁ near −3.5 and a small ε₂.", "From 3.18 eV to 3.82 eV, ε₁ is negative for one polarisation and positive for another, and that is the widest of several such stretches. But to count as hyperbolic it has to be larger in size than ε₂ in both, and no such range is 0.05 eV wide. Within that stretch it comes nearest at 3.60 eV, where ε is 2.2 + 6.0i along a, −0.81 + 6.8i along b and 2.1 + 6.2i along c."]}, "run_times": {"this_property": ["r²SCAN+rVV10 single point with independent-particle optics (6 atoms, 432 k-points, 92 bands, k·p interpolation between the k-points): 68 s on 4 vCPUs (AMD EPYC)."]}}